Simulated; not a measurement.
{"formula": "CsGdCoO3", "space_group": "Cmcm", "property": "refractive index and optical absorption", "method": {"name": "r²SCAN+U by independent particles, moved to HSE06's gap, without excitons, local fields, phonons or spin–orbit coupling", "program": "dft", "known_error": "We have no test on magnets, and in our tests on 54 other crystals with direct gaps over 1.2 eV, it missed the refractive index measured below the gap by 3% on average."}, "notes": ["In a magnet one shift for all transitions is crude, and those within an ion's own shell, which colour many such crystals, are missing. r²SCAN+U misplaces the f levels of Gd, so the transitions from or to them are unreliable.", "The onsets share the error of HSE06's gap. In our tests on 44 magnetic insulators of 3d metals, HSE06 missed the measured gap, mostly an edge of absorption, by 0.7 eV on average, and was usually too wide.", "Coordinates of k are in the reciprocal axes of the conventional cell.", "The remaining notes are on the crystal's structure and ground state.", "In our tests on oxides, the gap in r²SCAN with a U missed measured ones by 0.5 eV on average, and was about as often too wide as too narrow.", "r²SCAN+U can choose the wrong magnetic order, or give one to a crystal that really has none."], "caution": "The crystal's structure or ground state is in some doubt; see the notes after the results.", "values": {"refractive_index_at_long_wavelengths": 1.89, "electronic_permittivity": 3.57, "refractive_index_at_589_nm": 1.94, "refractive_index_at_589_nm_by_polarisation": {"along a": 2.0, "along b": 1.86, "along c": 1.97}, "birefringence_at_long_wavelengths": 0.108, "birefringence_at_589_nm": 0.145, "abbe_number": null, "onset_of_direct_absorption_at_1_per_μm_eV": 2.55, "onset_above_band_gap_eV": 0.0, "onset_of_direct_absorption_at_10_per_μm_eV": 5.04, "direct_absorption_at_589_nm_per_μm": 0, "efficiency_of_an_ideal_solar_cell_0.5_μm_thick_by_direct_absorption_percent": 8.4}, "structure": {"cell": {"a": 3.608, "b": 13.264, "c": 9.322}, "sites": [["Cs", "4c", 0, 0.2725, 0.25], ["Gd", "4a", 0, 0, 0], ["Co", "4c", 0, 0.5471, 0.25], ["O", "4c", 0, 0.9704, 0.25], ["O", "8f", 0, 0.3974, 0.5595]], "relaxed_in": "r²SCAN+U (U = 2.3 eV on Co)", "starting_structure": "a calculated one from the Open Quantum Materials Database"}, "ground_state": {"method": "r²SCAN+U", "program": "dft", "energy_above_hull_meV_per_atom": 32, "magnetic_order": "ferrimagnetic", "kind_of_order_is_decided_in_this_method": false}, "notes_on_the_results": {"notes": ["Every transition is moved up by 0.94 eV, which makes the least direct gap 2.54 eV, as in HSE06. That is also its band gap.", "The transition across r²SCAN+U's least direct gap, at the zone-boundary point k = (0.5, 0.5, 0), is weak: its Kane energy 2|p|²/m is 0.23 eV, as a mean over polarisations (0.68 along a, 0.01 along b and 0.00 along c). No transition at that point up to 3.0 eV higher has a mean Kane energy of 1 eV.", "Some polarisation reaches 1 per μm at 2.54 eV, and at 4.32 eV all of them do, a spread of 1.78 eV. By axis, it is first reached at 2.54 eV along a, 4.32 eV along b and 3.35 eV along c. In between, the strongest absorption falls back to 1.4 per μm, at 3.50 eV.", "Up to 10 eV, the mean ε₂, smoothed by 0.1 eV, has a peak of 3.7 at 8.7 eV.", "The mean index rises by 0.0917 from 656 to 486 nm, for an Abbe number of 10.3, which doesn't count, since the crystal absorbs at or near those wavelengths.", "Sunlight (AM1.5G) offers 5.7 mA/cm² above the band gap of 2.54 eV, of which a film 500 nm thick on a mirror, with no reflection at its front, absorbs 4.1. With only the radiative loss of a perfect absorber with that gap, a film's efficiency would be 8.4%.", "The remaining notes are on the crystal's structure and ground state.", "The magnetic order is undecided, since the lowest states are too close to rank with confidence."]}, "run_times": {"this_property": ["HSE06 single point with band energies (12 atoms, 48 k-points, bands at 1 k-point, spin-polarised): 50 s on 16 vCPUs (Intel Xeon).", "r²SCAN+U single point with independent-particle optics (12 atoms, 160 k-points, 40-point k-mesh for the optics, 145 bands, k·p interpolation between the k-points, spin-polarised): 3.9 min on 4 vCPUs (Intel Xeon).", "r²SCAN+U single point with independent-particle optics (12 atoms, 160 k-points, 1 k-point for the optics, 54 empty bands, spin-polarised): 2.4 min on 4 vCPUs (Intel Xeon).", "Together these used 38 vCPU-minutes."]}}